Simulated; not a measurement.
{"formula": "Fr2SnBrCl5", "space_group": "I4mm", "property": "refractive index and optical absorption", "method": {"name": "r²SCAN+rVV10 by independent particles, moved to HSE06's gap, without excitons, local fields, phonons or spin–orbit coupling", "program": "dft", "known_error": "In our tests on 54 crystals with direct gaps over 1.2 eV, it missed the refractive index measured below the gap by 3% on average, while Abbe numbers were about a quarter too high, and absorption near the edge was often only half the measured."}, "notes": ["The onsets share the error of HSE06's gap. In our tests on 31 oxides and halides of Zn, Cd, Ga, In, Ge, Sn or Sb, HSE06's gap was nearly always narrower than the measured one, by 0.55 eV on average.", "The remaining notes are on the crystal's structure and ground state.", "Nearly all the compounds of Fr from which the hull is built are copies of like elements' compounds, so a missing competing phase is likelier than usual.", "The gap of a halide in r²SCAN+rVV10 is typically 25 to 35% too narrow, by our tests.", "With spin–orbit coupling a gap in r²SCAN+rVV10 is usually too narrow, so it needn't be nearer the real one than the gap without."], "caution": "Some of these results are doubtful; see the notes after them.", "values": {"refractive_index_at_long_wavelengths": 1.78, "electronic_permittivity": 3.17, "refractive_index_at_589_nm": 1.81, "refractive_index_at_589_nm_by_polarisation": {"across c": 1.81, "along c": 1.83}, "birefringence_at_long_wavelengths": 0.02, "birefringence_at_589_nm": 0.025, "abbe_number": 32, "onset_of_direct_absorption_at_1_per_μm_eV": 3.86, "onset_above_band_gap_eV": 0.4, "onset_of_direct_absorption_at_10_per_μm_eV": 4.85, "direct_absorption_at_589_nm_per_μm": 0, "efficiency_of_an_ideal_solar_cell_0.5_μm_thick_by_direct_absorption_percent": 0.5}, "structure": {"cell": {"a": 7.507, "c": 10.339}, "sites": [["Fr", "4b", 0, 0.5, 0], ["Sn", "2a", 0, 0, 0.2505], ["Br", "2a", 0, 0, 0.5026], ["Cl", "2a", 0, 0, 0.0137], ["Cl", "8c", 0.2318, 0.2318, 0.2503]], "relaxed_in": "r²SCAN+rVV10", "starting_structure": "a guess, made by putting other elements into another crystal's structure, with its cell estimated from like compounds, by learned potentials and a fit to DFT's volumes"}, "ground_state": {"method": "r²SCAN+rVV10", "program": "dft", "energy_above_hull_meV_per_atom": 3, "magnetic_order": "none"}, "notes_on_the_results": {"notes": ["Every transition is moved up by 0.80 eV, which makes the least direct gap 3.46 eV, as in HSE06. That is also its band gap.", "The transition across r²SCAN+rVV10's least direct gap, at Γ, is weak: its Kane energy 2|p|²/m is 0.22 eV, as a mean over polarisations (0.33 across c and 0.00 along c). That is summed over the 2 transitions within about 0.03 eV of the lowest. The first transition at that point whose mean Kane energy is 1 eV or more lies 2.98 eV higher.", "Direct absorption that is under 1 per μm, but can still matter in a thick piece, begins at the least direct gap of 3.46 eV.", "Some polarisation reaches 1 per μm at 3.84 eV, and at 3.97 eV all of them do, a spread of 0.13 eV. By axis, it is first reached at 3.97 eV across c and 3.84 eV along c.", "Up to 10 eV, the mean ε₂, smoothed by 0.1 eV, has peaks of 0.84 at 5.0 eV, 3.2 at 7.4 eV and 4.5 at 9.1 eV.", "Spin–orbit coupling, which is left out, narrows the least direct gap by 0.16 eV, and may move the onsets by as much."]}, "run_times": {"this_property": ["HSE06 single point with band energies (9 atoms, 3×3×3 k-mesh, bands at 5 k-points): 22 s on 16 vCPUs (Intel Xeon).", "r²SCAN+rVV10 single point with independent-particle optics, 2 runs (9 atoms, 75 k-points): 41 s (1 k-point for the optics, 22 empty bands) and 2.3 min (51 empty bands, k·p interpolation between the k-points) on 4 vCPUs (Intel Xeon).", "Together these used 18 vCPU-minutes."]}}